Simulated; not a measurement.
{"formula": "GaMo4S8", "space_group": "R3m", "property": "relaxed structure and formation energy", "method": {"name": "r²SCAN", "program": "dft", "known_error": "On compounds other than oxides and halides in our tests, it missed measured formation enthalpies by 0.06 eV per atom and volumes by 1.6% on average. Its competing phases and elements may have used any of our builds. Put on one zero, their energies agreed within 0.13 meV per atom in nine of ten, but about one magnetic run in fifty ended in another state."}, "notes": ["A learned potential took the relaxation's first steps, and DFT finished it. No distortion of lower symmetry was looked for, except any that an order of spins or orbitals brings, so the crystal may be unstable against one.", "The hull is built from a list of measured and predicted phases of these elements, in the same method. Most of those were relaxed by a learned potential and then loosely by DFT, which in a few left the potential's cell as it was.", "In our tests the cohesive energies of 22 transition metals missed by 0.4 eV per atom on average, and a compound carries its elements' errors in proportion.", "A label such as Mo1 counts that element's sites, in the structure's order.", "The formation energy is relative to α-Ga, bcc Mo and orthorhombic S₈.", "r²SCAN can choose the wrong magnetic order, or give one to a crystal that really has none."], "caution": "Some of these results are doubtful; see the notes after them.", "structure": {"cell": {"a": 6.962, "c": 16.763}, "sites": [["Ga", "3a", 0, 0, 0], ["Mo", "3a", 0, 0, 0.4031], ["Mo", "9b", 0.1959, 0.8041, 0.2012], ["S", "3a", 0, 0, 0.1365], ["S", "3a", 0, 0, 0.6323], ["S", "9b", 0.1793, 0.8207, 0.4583], ["S", "9b", 0.1803, 0.8197, 0.9572]], "relaxed_in": "r²SCAN", "before_relaxation": {"source": "a calculated one from the Materials Project", "space_group": "R3m", "cell": {"a": 6.987, "c": 16.837}, "sites": [["Ga", "3a", 0, 0, 0], ["Mo", "3a", 0, 0, 0.4026], ["Mo", "9b", 0.1954, 0.8046, 0.2018], ["S", "3a", 0, 0, 0.1374], ["S", "3a", 0, 0, 0.6331], ["S", "9b", 0.1795, 0.8205, 0.4584], ["S", "9b", 0.1817, 0.8183, 0.957]]}}, "values": {"formation_energy_eV_per_atom": -0.928, "energy_above_hull_meV_per_atom": 0, "cohesive_energy_eV_per_atom": 4.7, "band_gap_eV": 0.32, "gap_is_direct": false, "least_direct_gap_eV": 0.42, "density_g_per_cm3": 5.03, "volume_Å3_per_atom": 18.04, "magnetic_order": "ferromagnetic", "kind_of_order_is_decided_in_this_method": false, "net_moment_μB_per_formula_unit": 1.0, "dimensions_of_bonding": 3, "is_polar": true, "nearest_neighbours_Å": {"Ga–S": 2.29, "Mo–S": 2.33}, "neighbours": {"Ga": "4 S at 2.29 Å [GaS₄ tetrahedron]", "Mo1": "6 S (3 at 2.35 and 3 at 2.64 Å) and 3 Mo at 2.76 Å [MoS₆ octahedron, uneven bonds, angles 75 to 106°]", "Mo2": "6 S at 2.33 to 2.62 Å and 3 Mo (1 at 2.76 and 2 at 2.87 Å) [MoS₆ octahedron, uneven bonds, angles 75 to 106°]", "S1 and S4": "1 Ga at 2.29 Å and 3 Mo at 2.60 to 2.64 Å", "S2 and S3": "3 Mo at 2.33 to 2.35 Å"}, "lowest_mixture_of_other_formulas": [{"formula": "MoS2", "space_group": "P6_3/mmc", "share_of_atoms": 0.824, "formation_energy_eV_per_atom": -0.977, "structure_is_from": "the Materials Project"}, {"formula": "GaS", "space_group": "P6_3/mmc", "share_of_atoms": 0.132, "formation_energy_eV_per_atom": -0.777, "structure_is_from": "the Materials Project"}, {"formula": "Mo3Ga", "space_group": "Pm-3n", "share_of_atoms": 0.044, "formation_energy_eV_per_atom": -0.187, "structure_is_from": "the Materials Project"}], "energy_above_that_mixture_meV_per_atom": -12}, "measured": ["Measured at an unlisted temperature, in space group F-43m: a = 9.740 Å (Journal of Solid State Chemistry, 1984; COD 1008242). The relaxed volume is 1.5% larger. The relaxed crystal is less symmetric than the measured one: its cell's shape differs by strains of up to 1.1%, and its atoms are displaced by up to 0.07 Å.", "The measured magnetic order is ferromagnetic, with a cycloidal phase, at low temperature (quoted by Malta et al., Magnetochemistry, 2023).", "The measured Curie temperature is 19.5 K (quoted by Zhang et al., arXiv:1906.03399, 2019).", "A measured gap includes the effects of vibrations and of spin–orbit coupling, which usually narrow it, and an optical one is lower again by the exciton's binding. Where the gap is indirect, a value that isn't said to be direct or indirect may be the lowest direct gap.", "A real order can be non-collinear, or repeat over a longer distance than any of the few arrangements that are calculated.", "Measured on GaMo4S8 (F-43m): volume 17.77 Å³/atom (diffraction)."], "notes_on_the_results": {"notes": ["Through its 4 S, Ga shares corners with 12 Mo. Through its 6 S, each Mo shares edges with 6 Mo, and corners with 3 Ga.", "Another structure of this formula, a measured one (COD 1008242) in space group F-43m, is level with the crystal, and has nearly the same volume.", "The magnetic order is undecided, since the lowest states are too close to rank with confidence.", "The gap depends on the order: in r²SCAN and on the same k-points, another state, with opposed spins and no net moment, has a gap that is 0.11 eV wider.", "The band gap is indirect, from the zone-boundary point k = (0, 0.5, 1) to Γ. Both edges of the gap belong to the minority spin. The least direct gap within one spin lies at a point near k = (0.35, 0.3, 0.5). Here k is in the reciprocal axes of the conventional cell.", "In r²SCAN, a gap as narrow as this crystal's is often half the real one, or less."]}, "run_times": {"relaxation_and_ground_state": ["The learned potential PET-MAD, first guess at the structure, which DFT may not use (13 atoms): 22 s on 4 vCPUs (Intel Xeon).", "r²SCAN single point, 9 runs: from 9 s (13 atoms, 4×4×4 k-mesh, light settings) to 32 s (13 atoms, 6×6×6 k-mesh, spin-polarised) on 4 vCPUs (AMD EPYC), summing to 2.8 min.", "r²SCAN single point, 4 runs (26 atoms, spin-polarised): from 9 s (32 k-points, light settings) to 16 s (108 k-points) on 16 vCPUs (AMD EPYC), summing to 45 s.", "r²SCAN relaxation, 4 runs (spin-polarised): from 10 s (13 atoms, 243 k-points, 2 steps) to 57 s (26 atoms, 108 k-points, 2 steps) on 16 vCPUs (AMD EPYC), summing to 97 s.", "r²SCAN single point with band energies, 2 runs (13 atoms, 6×6×6 k-mesh, spin-polarised): 15 s (bands at 16 k-points) and 20 s (bands at 65 k-points) on 16 vCPUs (AMD EPYC).", "Together these used 60 vCPU-minutes."]}}